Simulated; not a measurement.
{"material": "amorphous Nb₀.₆Si₀.₄O₂.₃ on 4H-SiC", "family": "amorphous insulators on GaN and silicon carbide", "design": {"channel": "4H-SiC", "host": "Nb", "guest": "Si", "share": 0.4, "nitrogen": 0}, "what": "one periodic stack of amorphous Nb₀.₆Si₀.₄O₂.₃ and 4H-SiC(0001), with two interfaces", "formula": "Nb18C120H24O81Si132", "method": "Quenched from the melt with the learned potential PET-MAD, and partly relaxed in r²SCAN with the channel's inner planes held. The barriers use this stack's line-up, HSE06 edges for the channel, and dielectric-dependent PBE0 edges for the vibrating glass. The channel is two mirrored halves, whose backs are capped with hydrogen and face each other across a gap.", "check_against_measurements": {"summary": "Barriers for holes were compared with 18 photoemission values from three groups, mostly of simple oxides on GaN. A change of insulator within one group's values was 0.63 eV off, against 1.03 eV for predicting no change, but among the metal oxides alone it was hardly better than predicting no change. Barriers for electrons failed the same check (1.6 eV off, no better than no change), and oxynitrides, the interface's own dipole and the other properties are unchecked.", "properties": {"barrier for holes": {"bar": "missed, with an error in a change of 0.63 eV, where 0.5 was allowed and predicting no change gives 1.03", "least_change_taken_as_resolved": "0.65 eV"}}, "failed": {"barrier for electrons": "an error in a change of 1.63 eV, against a bar of 0.50 and 1.60 for predicting no change"}}, "known_limit": "Against 12 measured cases on GaN and SiC, ten of this method's conduction edges were within about 0.8 eV, as often high as low. MgO's was about 3 eV too low, and that of an oxide of Al and Ti 1.5 eV too high. So a change in the barrier for electrons between insulators was no better than predicting none.", "caveats": ["By our own rule, a cell is partly crystallised if its cations' strongest Bragg peak is over half a perfect crystal's. Glassy ones have 0.15 to 0.4 of it, and some lie between.", "The hybrid's gaps of these glasses can miss those of real films by about 2 eV either way. Silica's is 9.9 eV against a measured 8.9 (Afanas'ev and Stesmans, 2000), and MgO's barriers on GaN are 2.3 eV for holes and 0.1 for electrons, against a measured 1.2 and 2.8 (Supardan and colleagues, 2019)."], "quench_ps": 13.8, "partly_crystallised": false, "strongest_bragg_peak_of_the_cations": 0.349, "barriers_ev": {"electrons": 0.692, "holes": 2.309}, "r2scan_gap_at_one_k_point_ev": 2.368, "largest_force_left_ev_angstrom": 0.074, "structure_from_learned_potential": {"lattice_angstrom": [[9.228, 5.328, 0.0], [-9.228, 5.328, 0.0], [0.0, 0.0, 48.284]], "sites_fractional": [["Si", 0.9952, 0.5029, 0.5688], ["Si", 0.1671, 0.8357, 0.5664], ["Si", 0.9981, 0.0039, 0.5681], ["Si", 0.171, 0.3409, 0.5678], ["Si", 0.3318, 0.669, 0.5661], ["Si", 0.3333, 0.1628, 0.5691], ["Si", 0.5016, 0.5038, 0.5667], ["Si", 0.6714, 0.8413, 0.5682], ["Si", 0.4994, 0.0016, 0.5666], ["Si", 0.6689, 0.338, 0.5679], ["Si", 0.8333, 0.6676, 0.5674], ["Si", 0.8346, 0.1693, 0.5668], ["C", 0.1634, 0.6667, 0.5547], ["C", 0.3335, 0.0014, 0.5532], ["C", 0.1686, 0.1697, 0.5564], ["C", 0.3359, 0.5039, 0.5535], ["C", 0.5018, 0.8355, 0.5549], ["C", 0.4988, 0.3335, 0.556], ["C", 0.6681, 0.6714, 0.5553], ["C", 0.8345, 0.0035, 0.5534], ["C", 0.6671, 0.1698, 0.5551], ["C", 0.8326, 0.5021, 0.5536], ["C", 0.9994, 0.8365, 0.5553], ["C", 0.0016, 0.3383, 0.5557], ["Si", 0.1655, 0.6662, 0.5154], ["Si", 0.3333, 0.0005, 0.5149], ["Si", 0.1671, 0.167, 0.5161], ["Si", 0.3338, 0.5005, 0.515], ["Si", 0.5006, 0.8337, 0.5154], ["Si", 0.4994, 0.3329, 0.5159], ["Si", 0.667, 0.6677, 0.5156], ["Si", 0.8335, 0.0003, 0.515], ["Si", 0.6667, 0.1674, 0.5155], ["Si", 0.8334, 0.5002, 0.5152], ["Si", 0.9997, 0.8339, 0.5157], ["Si", 0.0003, 0.3345, 0.5158], ["C", 0.1667, 0.5, 0.5025], ["C", 0.3333, 0.8333, 0.5025], ["C", 0.1667, 1.0, 0.5025], ["C", 0.3333, 0.3333, 0.5025], ["C", 0.5, 0.6667, 0.5025], ["C", 0.5, 0.1667, 0.5025], ["C", 0.6667, 0.5, 0.5025], ["C", 0.8333, 0.8333, 0.5025], ["C", 0.6667, 1.0, 0.5025], ["C", 0.8333, 0.3333, 0.5025], ["C", 0.0, 0.6667, 0.5025], ["C", 0.0, 0.1667, 0.5025], ["Si", 0.1667, 0.5, 0.4633], ["Si", 0.3333, 0.8333, 0.4633], ["Si", 0.1667, 1.0, 0.4633], ["Si", 0.3333, 0.3333, 0.4633], ["Si", 0.5, 0.6667, 0.4633], ["Si", 0.5, 0.1667, 0.4633], ["Si", 0.6667, 0.5, 0.4633], ["Si", 0.8333, 0.8333, 0.4633], ["Si", 0.6667, 1.0, 0.4633], ["Si", 0.8333, 0.3333, 0.4633], ["Si", 0.0, 0.6667, 0.4633], ["Si", 0.0, 0.1667, 0.4633], ["C", 0.1667, 0.6667, 0.4502], ["C", 0.3333, 0.0, 0.4502], ["C", 0.1667, 0.1667, 0.4502], ["C", 0.3333, 0.5, 0.4502], ["C", 0.5, 0.8333, 0.4502], ["C", 0.5, 0.3333, 0.4502], ["C", 0.6667, 0.6667, 0.4502], ["C", 0.8333, 0.0, 0.4502], ["C", 0.6667, 0.1667, 0.4502], ["C", 0.8333, 0.5, 0.4502], ["C", 0.0, 0.8333, 0.4502], ["C", 0.0, 0.3333, 0.4502], ["Si", 0.1667, 0.6667, 0.4111], ["Si", 0.3333, 0.0, 0.4111], ["Si", 0.1667, 0.1667, 0.4111], ["Si", 0.3333, 0.5, 0.4111], ["Si", 0.5, 0.8333, 0.4111], ["Si", 0.5, 0.3333, 0.4111], ["Si", 0.6667, 0.6667, 0.4111], ["Si", 0.8333, 0.0, 0.4111], ["Si", 0.6667, 0.1667, 0.4111], ["Si", 0.8333, 0.5, 0.4111], ["Si", 0.0, 0.8333, 0.4111], ["Si", 0.0, 0.3333, 0.4111], ["C", 1.0, 0.5, 0.3982], ["C", 0.1667, 0.8333, 0.3982], ["C", 0.0, 0.0, 0.3982], ["C", 0.1667, 0.3333, 0.3982], ["C", 0.3333, 0.6667, 0.3982], ["C", 0.3333, 0.1667, 0.3982], ["C", 0.5, 0.5, 0.3982], ["C", 0.6667, 0.8333, 0.3982], ["C", 0.5, 1.0, 0.3982], ["C", 0.6667, 0.3333, 0.3982], ["C", 0.8333, 0.6667, 0.3982], ["C", 0.8333, 0.1667, 0.3982], ["Si", 1.0, 0.5, 0.359], ["Si", 0.1667, 0.8333, 0.359], ["Si", 0.0, 0.0, 0.359], ["Si", 0.1667, 0.3333, 0.359], ["Si", 0.3333, 0.6667, 0.359], ["Si", 0.3333, 0.1667, 0.359], ["Si", 0.5, 0.5, 0.359], ["Si", 0.6667, 0.8333, 0.359], ["Si", 0.5, 1.0, 0.359], ["Si", 0.6667, 0.3333, 0.359], ["Si", 0.8333, 0.6667, 0.359], ["Si", 0.8333, 0.1667, 0.359], ["C", 0.1667, 0.6667, 0.3459], ["C", 0.3333, 0.0, 0.3459], ["C", 0.1667, 0.1667, 0.3459], ["C", 0.3333, 0.5, 0.3459], ["C", 0.5, 0.8333, 0.3459], ["C", 0.5, 0.3333, 0.3459], ["C", 0.6667, 0.6667, 0.3459], ["C", 0.8333, 0.0, 0.3459], ["C", 0.6667, 0.1667, 0.3459], ["C", 0.8333, 0.5, 0.3459], ["C", 0.0, 0.8333, 0.3459], ["C", 0.0, 0.3333, 0.3459], ["H", 0.1667, 0.6667, 0.3238], ["H", 0.3333, 0.0, 0.3238], ["H", 0.1667, 0.1667, 0.3238], ["H", 0.3333, 0.5, 0.3238], ["H", 0.5, 0.8333, 0.3238], ["H", 0.5, 0.3333, 0.3238], ["H", 0.6667, 0.6667, 0.3238], ["H", 0.8333, 0.0, 0.3238], ["H", 0.6667, 0.1667, 0.3238], ["H", 0.8333, 0.5, 0.3238], ["H", 0.0, 0.8333, 0.3238], ["H", 0.0, 0.3333, 0.3238], ["Si", 0.0023, 0.5012, 0.0018], ["Si", 0.1568, 0.8263, 0.9992], ["Si", 0.9974, 0.0043, 0.9989], ["Si", 0.1626, 0.3312, 0.9986], ["Si", 0.3341, 0.6705, 0.0005], ["Si", 0.3355, 0.1678, 0.9981], ["Si", 0.5021, 0.5065, 0.9994], ["Si", 0.6662, 0.8346, 0.0011], ["Si", 0.4978, 0.9965, 0.9997], ["Si", 0.6656, 0.3335, 0.0001], ["Si", 0.8285, 0.669, 0.0006], ["Si", 0.8303, 0.1715, 1.0], ["C", 0.1663, 0.6681, 0.0139], ["C", 0.3282, 0.9968, 0.0113], ["C", 0.168, 0.1674, 0.0118], ["C", 0.3309, 0.4994, 0.0116], ["C", 0.5005, 0.834, 0.014], ["C", 0.4994, 0.336, 0.012], ["C", 0.6652, 0.6682, 0.0146], ["C", 0.8321, 0.0043, 0.0127], ["C", 0.6628, 0.1663, 0.0131], ["C", 0.8332, 0.5021, 0.0127], ["C", 0.9966, 0.8358, 0.0123], ["C", 0.9993, 0.3338, 0.0135], ["Si", 0.1669, 0.6673, 0.0525], ["Si", 0.332, 0.9993, 0.0513], ["Si", 0.1672, 0.1668, 0.0514], ["Si", 0.3328, 0.4995, 0.0515], ["Si", 0.5003, 0.8335, 0.0524], ["Si", 0.4996, 0.3338, 0.0516], ["Si", 0.6662, 0.6667, 0.0527], ["Si", 0.8332, 0.0009, 0.0519], ["Si", 0.666, 0.1663, 0.0521], ["Si", 0.833, 0.5004, 0.0521], ["Si", 0.9996, 0.8342, 0.0518], ["Si", 0.0001, 0.3332, 0.0523], ["C", 0.1667, 0.5, 0.0651], ["C", 0.3333, 0.8333, 0.0651], ["C", 0.1667, 1.0, 0.0651], ["C", 0.3333, 0.3333, 0.0651], ["C", 0.5, 0.6667, 0.0651], ["C", 0.5, 0.1667, 0.0651], ["C", 0.6667, 0.5, 0.0651], ["C", 0.8333, 0.8333, 0.0651], ["C", 0.6667, 1.0, 0.0651], ["C", 0.8333, 0.3333, 0.0651], ["C", 0.0, 0.6667, 0.0651], ["C", 0.0, 0.1667, 0.0651], ["Si", 0.1667, 0.5, 0.1043], ["Si", 0.3333, 0.8333, 0.1043], ["Si", 0.1667, 1.0, 0.1043], ["Si", 0.3333, 0.3333, 0.1043], ["Si", 0.5, 0.6667, 0.1043], ["Si", 0.5, 0.1667, 0.1043], ["Si", 0.6667, 0.5, 0.1043], ["Si", 0.8333, 0.8333, 0.1043], ["Si", 0.6667, 1.0, 0.1043], ["Si", 0.8333, 0.3333, 0.1043], ["Si", 0.0, 0.6667, 0.1043], ["Si", 0.0, 0.1667, 0.1043], ["C", 0.1667, 0.6667, 0.1174], ["C", 0.3333, 0.0, 0.1174], ["C", 0.1667, 0.1667, 0.1174], ["C", 0.3333, 0.5, 0.1174], ["C", 0.5, 0.8333, 0.1174], ["C", 0.5, 0.3333, 0.1174], ["C", 0.6667, 0.6667, 0.1174], ["C", 0.8333, 0.0, 0.1174], ["C", 0.6667, 0.1667, 0.1174], ["C", 0.8333, 0.5, 0.1174], ["C", 0.0, 0.8333, 0.1174], ["C", 0.0, 0.3333, 0.1174], ["Si", 0.1667, 0.6667, 0.1565], ["Si", 0.3333, 0.0, 0.1565], ["Si", 0.1667, 0.1667, 0.1565], ["Si", 0.3333, 0.5, 0.1565], ["Si", 0.5, 0.8333, 0.1565], ["Si", 0.5, 0.3333, 0.1565], ["Si", 0.6667, 0.6667, 0.1565], ["Si", 0.8333, 0.0, 0.1565], ["Si", 0.6667, 0.1667, 0.1565], ["Si", 0.8333, 0.5, 0.1565], ["Si", 0.0, 0.8333, 0.1565], ["Si", 0.0, 0.3333, 0.1565], ["C", 1.0, 0.5, 0.1694], ["C", 0.1667, 0.8333, 0.1694], ["C", 0.0, 0.0, 0.1694], ["C", 0.1667, 0.3333, 0.1694], ["C", 0.3333, 0.6667, 0.1694], ["C", 0.3333, 0.1667, 0.1694], ["C", 0.5, 0.5, 0.1694], ["C", 0.6667, 0.8333, 0.1694], ["C", 0.5, 1.0, 0.1694], ["C", 0.6667, 0.3333, 0.1694], ["C", 0.8333, 0.6667, 0.1694], ["C", 0.8333, 0.1667, 0.1694], ["Si", 1.0, 0.5, 0.2086], ["Si", 0.1667, 0.8333, 0.2086], ["Si", 0.0, 0.0, 0.2086], ["Si", 0.1667, 0.3333, 0.2086], ["Si", 0.3333, 0.6667, 0.2086], ["Si", 0.3333, 0.1667, 0.2086], ["Si", 0.5, 0.5, 0.2086], ["Si", 0.6667, 0.8333, 0.2086], ["Si", 0.5, 1.0, 0.2086], ["Si", 0.6667, 0.3333, 0.2086], ["Si", 0.8333, 0.6667, 0.2086], ["Si", 0.8333, 0.1667, 0.2086], ["C", 0.1667, 0.6667, 0.2216], ["C", 0.3333, 0.0, 0.2216], ["C", 0.1667, 0.1667, 0.2216], ["C", 0.3333, 0.5, 0.2216], ["C", 0.5, 0.8333, 0.2216], ["C", 0.5, 0.3333, 0.2216], ["C", 0.6667, 0.6667, 0.2216], ["C", 0.8333, 0.0, 0.2216], ["C", 0.6667, 0.1667, 0.2216], ["C", 0.8333, 0.5, 0.2216], ["C", 0.0, 0.8333, 0.2216], ["C", 0.0, 0.3333, 0.2216], ["H", 0.1667, 0.6667, 0.2438], ["H", 0.3333, 0.0, 0.2438], ["H", 0.1667, 0.1667, 0.2438], ["H", 0.3333, 0.5, 0.2438], ["H", 0.5, 0.8333, 0.2438], ["H", 0.5, 0.3333, 0.2438], ["H", 0.6667, 0.6667, 0.2438], ["H", 0.8333, 0.0, 0.2438], ["H", 0.6667, 0.1667, 0.2438], ["H", 0.8333, 0.5, 0.2438], ["H", 0.0, 0.8333, 0.2438], ["H", 0.0, 0.3333, 0.2438], ["O", 0.2668, 0.1622, 0.8474], ["Nb", 0.9704, 0.6535, 0.7421], ["O", 0.6861, 0.3603, 0.6017], ["O", 0.9553, 0.3106, 0.9216], ["O", 0.6693, 0.8202, 0.9673], ["O", 0.9752, 0.2523, 0.8022], ["O", 0.6882, 0.4948, 0.8695], ["O", 0.3246, 0.6611, 0.6001], ["O", 0.9891, 0.0205, 0.9653], ["O", 0.2961, 0.4857, 0.7025], ["O", 0.6002, 0.7061, 0.867], ["Nb", 0.818, 0.3455, 0.9377], ["O", 0.9016, 0.6895, 0.7753], ["Si", 0.7164, 0.0832, 0.7245], ["O", 0.0991, 0.1692, 0.9095], ["O", 0.1855, 0.8713, 0.8645], ["Nb", 0.9907, 0.1649, 0.9396], ["O", 0.7399, 0.1306, 0.8344], ["O", 0.3106, 0.2891, 0.7809], ["O", 0.9777, 0.0091, 0.6019], ["O", 0.1381, 0.3101, 0.965], ["O", 0.0292, 0.2997, 0.6758], ["Si", 0.1893, 0.4361, 0.6763], ["O", 0.5801, 0.9678, 0.8749], ["O", 0.4509, 0.5594, 0.7485], ["O", 0.8711, 0.9227, 0.7723], ["O", 0.2836, 0.4088, 0.6527], ["Nb", 0.9293, 0.1466, 0.8362], ["O", 0.3402, 0.0816, 0.7561], ["O", 0.3385, 0.6893, 0.9675], ["Nb", 0.7051, 0.4704, 0.6855], ["O", 0.1235, 0.7894, 0.9654], ["O", 0.9797, 0.5017, 0.7599], ["O", 0.1884, 0.6902, 0.924], ["O", 0.6893, 0.7055, 0.9193], ["O", 0.1961, 0.3709, 0.6012], ["O", 0.108, 0.0848, 0.7454], ["O", 0.39, 0.9959, 0.9207], ["O", 0.1474, 0.3499, 0.7478], ["O", 0.3338, 0.1308, 0.6031], ["Nb", 0.2573, 0.9828, 0.8368], ["O", 0.9631, 0.047, 0.6955], ["O", 0.7553, 0.7402, 0.8224], ["O", 0.6082, 0.2875, 0.6863], ["O", 0.1844, 0.849, 0.6001], ["Nb", 0.3377, 0.7708, 0.6637], ["O", 0.7652, 0.1282, 0.6922], ["O", 0.6953, 0.8699, 0.6022], ["O", 0.5004, 0.7967, 0.9166], ["O", 0.3656, 0.3031, 0.7271], ["Nb", 0.921, 0.8424, 0.8001], ["Si", 0.8228, 0.5062, 0.6156], ["O", 0.4803, 0.5788, 0.8143], ["Si", 0.9018, 0.1306, 0.677], ["Nb", 0.381, 0.8298, 0.9372], ["O", 0.8338, 0.9921, 0.8675], ["Nb", 0.357, 0.5276, 0.6215], ["O", 0.657, 0.2315, 0.917], ["O", 0.9817, 0.0196, 0.8228], ["O", 0.7321, 0.94, 0.7292], ["O", 0.8378, 0.1941, 0.9661], ["Si", 0.6731, 0.6825, 0.9531], ["O", 0.8536, 0.5247, 0.7122], ["O", 0.9685, 0.5061, 0.6028], ["Nb", 0.4602, 0.1938, 0.93], ["O", 0.4502, 0.703, 0.6473], ["O", 0.5678, 0.5264, 0.6999], ["O", 0.5569, 0.0527, 0.7305], ["O", 0.8512, 0.0472, 0.6473], ["O", 0.4804, 0.9956, 0.6003], ["O", 0.4495, 0.0116, 0.8311], ["O", 0.355, 0.1743, 0.9641], ["O", 0.6706, 0.3279, 0.9664], ["O", 0.0101, 0.5058, 0.9676], ["Nb", 0.3541, 0.4858, 0.7833], ["O", 0.0824, 0.273, 0.8592], ["O", 0.4977, 0.5108, 0.6015], ["O", 0.8037, 0.0137, 0.9223], ["O", 0.297, 0.0291, 0.6992], ["O", 0.1206, 0.8905, 0.8075], ["Si", 0.0562, 0.6426, 0.9451], ["O", 0.9036, 0.5496, 0.9279], ["Nb", 0.5876, 0.5321, 0.8919], ["Si", 0.8387, 0.0177, 0.6147], ["O", 0.5514, 0.4044, 0.9214], ["O", 0.9028, 0.7836, 0.7238], ["O", 0.329, 0.9262, 0.645], ["O", 0.495, 0.9831, 0.9664], ["O", 0.8354, 0.1556, 0.6006], ["Si", 0.2779, 0.1916, 0.7522], ["O", 0.5737, 0.8509, 0.8259], ["O", 0.8361, 0.2045, 0.7457], ["O", 0.8289, 0.6491, 0.6012], ["O", 0.8108, 0.6745, 0.9667], ["O", 0.7985, 0.5142, 0.6484], ["Si", 0.3325, 0.9816, 0.6136], ["O", 0.2063, 0.5118, 0.7902], ["O", 0.1755, 0.5778, 0.6664], ["O", 0.3891, 0.8257, 0.6983], ["O", 0.1648, 0.7791, 0.736], ["Nb", 0.9192, 0.9569, 0.7312], ["Si", 0.4215, 0.4702, 0.719], ["Nb", 0.2331, 0.249, 0.8784], ["O", 0.3379, 0.1833, 0.9018], ["Nb", 0.6911, 0.898, 0.8938], ["O", 0.3799, 0.4373, 0.8805], ["Si", 0.5993, 0.7166, 0.8328], ["Nb", 0.002, 0.3396, 0.7667], ["O", 0.528, 0.5388, 0.9658], ["Si", 0.583, 0.9922, 0.8415], ["Nb", 0.3489, 0.9643, 0.7265]]}, "structure_after_r2scan": {"lattice_angstrom": [[9.228, 5.328, 0.0], [-9.228, 5.328, 0.0], [0.0, 0.0, 48.284]], "sites_fractional": [["Si", 0.9962, 0.5011, 0.5685], ["Si", 0.1678, 0.8338, 0.5666], ["Si", 0.9993, 0.0016, 0.5677], ["Si", 0.171, 0.3378, 0.5678], ["Si", 0.3318, 0.6669, 0.5664], ["Si", 0.3336, 0.1599, 0.5694], ["Si", 0.5027, 0.502, 0.5665], ["Si", 0.6724, 0.8394, 0.5683], ["Si", 0.4996, 0.9994, 0.5669], ["Si", 0.6695, 0.3361, 0.5679], ["Si", 0.8341, 0.6658, 0.5674], ["Si", 0.8352, 0.167, 0.5673], ["C", 0.1642, 0.6653, 0.5547], ["C", 0.3341, 0.9995, 0.5533], ["C", 0.1696, 0.1677, 0.5563], ["C", 0.3361, 0.5019, 0.5536], ["C", 0.5023, 0.8337, 0.5551], ["C", 0.4991, 0.3313, 0.5561], ["C", 0.6691, 0.67, 0.5553], ["C", 0.8352, 0.002, 0.5534], ["C", 0.6678, 0.1679, 0.5554], ["C", 0.8331, 0.5005, 0.5535], ["C", 0.0002, 0.8345, 0.5553], ["C", 0.0019, 0.3361, 0.5557], ["Si", 0.1656, 0.6659, 0.5155], ["Si", 0.3334, 0.0002, 0.515], ["Si", 0.1674, 0.1668, 0.5161], ["Si", 0.3338, 0.5002, 0.515], ["Si", 0.5007, 0.8333, 0.5156], ["Si", 0.4993, 0.3323, 0.516], ["Si", 0.6672, 0.6677, 0.5156], ["Si", 0.8334, 0.0001, 0.5151], ["Si", 0.6669, 0.167, 0.5157], ["Si", 0.8334, 0.5, 0.5152], ["Si", 0.9998, 0.8335, 0.5157], ["Si", 0.0003, 0.334, 0.5159], ["C", 0.1667, 0.5, 0.5025], ["C", 0.3333, 0.8333, 0.5025], ["C", 0.1667, 1.0, 0.5025], ["C", 0.3333, 0.3333, 0.5025], ["C", 0.5, 0.6667, 0.5025], ["C", 0.5, 0.1667, 0.5025], ["C", 0.6667, 0.5, 0.5025], ["C", 0.8333, 0.8333, 0.5025], ["C", 0.6667, 1.0, 0.5025], ["C", 0.8333, 0.3333, 0.5025], ["C", 0.0, 0.6667, 0.5025], ["C", 0.0, 0.1667, 0.5025], ["Si", 0.1667, 0.5, 0.4633], ["Si", 0.3333, 0.8333, 0.4633], ["Si", 0.1667, 1.0, 0.4633], ["Si", 0.3333, 0.3333, 0.4633], ["Si", 0.5, 0.6667, 0.4633], ["Si", 0.5, 0.1667, 0.4633], ["Si", 0.6667, 0.5, 0.4633], ["Si", 0.8333, 0.8333, 0.4633], ["Si", 0.6667, 1.0, 0.4633], ["Si", 0.8333, 0.3333, 0.4633], ["Si", 0.0, 0.6667, 0.4633], ["Si", 0.0, 0.1667, 0.4633], ["C", 0.1667, 0.6667, 0.4502], ["C", 0.3333, 0.0, 0.4502], ["C", 0.1667, 0.1667, 0.4502], ["C", 0.3333, 0.5, 0.4502], ["C", 0.5, 0.8333, 0.4502], ["C", 0.5, 0.3333, 0.4502], ["C", 0.6667, 0.6667, 0.4502], ["C", 0.8333, 0.0, 0.4502], ["C", 0.6667, 0.1667, 0.4502], ["C", 0.8333, 0.5, 0.4502], ["C", 0.0, 0.8333, 0.4502], ["C", 0.0, 0.3333, 0.4502], ["Si", 0.1667, 0.6667, 0.4111], ["Si", 0.3333, 0.0, 0.4111], ["Si", 0.1667, 0.1667, 0.4111], ["Si", 0.3333, 0.5, 0.4111], ["Si", 0.5, 0.8333, 0.4111], ["Si", 0.5, 0.3333, 0.4111], ["Si", 0.6667, 0.6667, 0.4111], ["Si", 0.8333, 0.0, 0.4111], ["Si", 0.6667, 0.1667, 0.4111], ["Si", 0.8333, 0.5, 0.4111], ["Si", 0.0, 0.8333, 0.4111], ["Si", 0.0, 0.3333, 0.4111], ["C", 1.0, 0.5, 0.3982], ["C", 0.1667, 0.8333, 0.3982], ["C", 0.0, 0.0, 0.3982], ["C", 0.1667, 0.3333, 0.3982], ["C", 0.3333, 0.6667, 0.3982], ["C", 0.3333, 0.1667, 0.3982], ["C", 0.5, 0.5, 0.3982], ["C", 0.6667, 0.8333, 0.3982], ["C", 0.5, 1.0, 0.3982], ["C", 0.6667, 0.3333, 0.3982], ["C", 0.8333, 0.6667, 0.3982], ["C", 0.8333, 0.1667, 0.3982], ["Si", 1.0, 0.5, 0.359], ["Si", 0.1667, 0.8333, 0.359], ["Si", 0.0, 0.0, 0.359], ["Si", 0.1667, 0.3333, 0.359], ["Si", 0.3333, 0.6667, 0.359], ["Si", 0.3333, 0.1667, 0.359], ["Si", 0.5, 0.5, 0.359], ["Si", 0.6667, 0.8333, 0.359], ["Si", 0.5, 1.0, 0.359], ["Si", 0.6667, 0.3333, 0.359], ["Si", 0.8333, 0.6667, 0.359], ["Si", 0.8333, 0.1667, 0.359], ["C", 0.1667, 0.6667, 0.3459], ["C", 0.3333, 0.0, 0.3459], ["C", 0.1667, 0.1667, 0.3459], ["C", 0.3333, 0.5, 0.3459], ["C", 0.5, 0.8333, 0.3459], ["C", 0.5, 0.3333, 0.3459], ["C", 0.6667, 0.6667, 0.3459], ["C", 0.8333, 0.0, 0.3459], ["C", 0.6667, 0.1667, 0.3459], ["C", 0.8333, 0.5, 0.3459], ["C", 0.0, 0.8333, 0.3459], ["C", 0.0, 0.3333, 0.3459], ["H", 0.1667, 0.6667, 0.3238], ["H", 0.3333, 0.0, 0.3238], ["H", 0.1667, 0.1667, 0.3238], ["H", 0.3333, 0.5, 0.3238], ["H", 0.5, 0.8333, 0.3238], ["H", 0.5, 0.3333, 0.3238], ["H", 0.6667, 0.6667, 0.3238], ["H", 0.8333, 0.0, 0.3238], ["H", 0.6667, 0.1667, 0.3238], ["H", 0.8333, 0.5, 0.3238], ["H", 0.0, 0.8333, 0.3238], ["H", 0.0, 0.3333, 0.3238], ["Si", 0.0029, 0.4989, 0.002], ["Si", 0.1566, 0.8239, 0.9994], ["Si", 0.9975, 0.0007, 0.9994], ["Si", 0.1625, 0.3283, 0.9987], ["Si", 0.3344, 0.6688, 0.0007], ["Si", 0.3349, 0.1644, 0.9991], ["Si", 0.5014, 0.5026, 0.9996], ["Si", 0.6662, 0.8314, 0.0009], ["Si", 0.4969, 0.9958, 0.9992], ["Si", 0.6653, 0.3304, 1.0], ["Si", 0.8288, 0.6659, 0.0009], ["Si", 0.8306, 0.1683, 0.0001], ["C", 0.1665, 0.6659, 0.0139], ["C", 0.3278, 0.9938, 0.0117], ["C", 0.1677, 0.165, 0.0121], ["C", 0.3309, 0.4974, 0.0114], ["C", 0.5013, 0.8337, 0.0134], ["C", 0.4998, 0.3338, 0.0122], ["C", 0.6647, 0.6655, 0.0146], ["C", 0.8317, 0.0011, 0.0126], ["C", 0.6628, 0.1638, 0.013], ["C", 0.8332, 0.4993, 0.0125], ["C", 0.9966, 0.833, 0.0125], ["C", 0.9993, 0.3314, 0.0135], ["Si", 0.1669, 0.6669, 0.0525], ["Si", 0.3318, 0.9983, 0.0515], ["Si", 0.167, 0.1663, 0.0516], ["Si", 0.3327, 0.4991, 0.0515], ["Si", 0.5006, 0.8338, 0.0522], ["Si", 0.4999, 0.3336, 0.0517], ["Si", 0.6661, 0.6663, 0.0527], ["Si", 0.8329, 0.0003, 0.0519], ["Si", 0.6657, 0.1656, 0.052], ["Si", 0.8329, 0.4997, 0.052], ["Si", 0.9996, 0.8338, 0.0519], ["Si", 0.0001, 0.3328, 0.0523], ["C", 0.1667, 0.5, 0.0651], ["C", 0.3333, 0.8333, 0.0651], ["C", 0.1667, 1.0, 0.0651], ["C", 0.3333, 0.3333, 0.0651], ["C", 0.5, 0.6667, 0.0651], ["C", 0.5, 0.1667, 0.0651], ["C", 0.6667, 0.5, 0.0651], ["C", 0.8333, 0.8333, 0.0651], ["C", 0.6667, 1.0, 0.0651], ["C", 0.8333, 0.3333, 0.0651], ["C", 0.0, 0.6667, 0.0651], ["C", 0.0, 0.1667, 0.0651], ["Si", 0.1667, 0.5, 0.1043], ["Si", 0.3333, 0.8333, 0.1043], ["Si", 0.1667, 1.0, 0.1043], ["Si", 0.3333, 0.3333, 0.1043], ["Si", 0.5, 0.6667, 0.1043], ["Si", 0.5, 0.1667, 0.1043], ["Si", 0.6667, 0.5, 0.1043], ["Si", 0.8333, 0.8333, 0.1043], ["Si", 0.6667, 1.0, 0.1043], ["Si", 0.8333, 0.3333, 0.1043], ["Si", 0.0, 0.6667, 0.1043], ["Si", 0.0, 0.1667, 0.1043], ["C", 0.1667, 0.6667, 0.1174], ["C", 0.3333, 0.0, 0.1174], ["C", 0.1667, 0.1667, 0.1174], ["C", 0.3333, 0.5, 0.1174], ["C", 0.5, 0.8333, 0.1174], ["C", 0.5, 0.3333, 0.1174], ["C", 0.6667, 0.6667, 0.1174], ["C", 0.8333, 0.0, 0.1174], ["C", 0.6667, 0.1667, 0.1174], ["C", 0.8333, 0.5, 0.1174], ["C", 0.0, 0.8333, 0.1174], ["C", 0.0, 0.3333, 0.1174], ["Si", 0.1667, 0.6667, 0.1565], ["Si", 0.3333, 0.0, 0.1565], ["Si", 0.1667, 0.1667, 0.1565], ["Si", 0.3333, 0.5, 0.1565], ["Si", 0.5, 0.8333, 0.1565], ["Si", 0.5, 0.3333, 0.1565], ["Si", 0.6667, 0.6667, 0.1565], ["Si", 0.8333, 0.0, 0.1565], ["Si", 0.6667, 0.1667, 0.1565], ["Si", 0.8333, 0.5, 0.1565], ["Si", 0.0, 0.8333, 0.1565], ["Si", 0.0, 0.3333, 0.1565], ["C", 1.0, 0.5, 0.1694], ["C", 0.1667, 0.8333, 0.1694], ["C", 0.0, 0.0, 0.1694], ["C", 0.1667, 0.3333, 0.1694], ["C", 0.3333, 0.6667, 0.1694], ["C", 0.3333, 0.1667, 0.1694], ["C", 0.5, 0.5, 0.1694], ["C", 0.6667, 0.8333, 0.1694], ["C", 0.5, 1.0, 0.1694], ["C", 0.6667, 0.3333, 0.1694], ["C", 0.8333, 0.6667, 0.1694], ["C", 0.8333, 0.1667, 0.1694], ["Si", 1.0, 0.5, 0.2086], ["Si", 0.1667, 0.8333, 0.2086], ["Si", 0.0, 0.0, 0.2086], ["Si", 0.1667, 0.3333, 0.2086], ["Si", 0.3333, 0.6667, 0.2086], ["Si", 0.3333, 0.1667, 0.2086], ["Si", 0.5, 0.5, 0.2086], ["Si", 0.6667, 0.8333, 0.2086], ["Si", 0.5, 1.0, 0.2086], ["Si", 0.6667, 0.3333, 0.2086], ["Si", 0.8333, 0.6667, 0.2086], ["Si", 0.8333, 0.1667, 0.2086], ["C", 0.1667, 0.6667, 0.2216], ["C", 0.3333, 0.0, 0.2216], ["C", 0.1667, 0.1667, 0.2216], ["C", 0.3333, 0.5, 0.2216], ["C", 0.5, 0.8333, 0.2216], ["C", 0.5, 0.3333, 0.2216], ["C", 0.6667, 0.6667, 0.2216], ["C", 0.8333, 0.0, 0.2216], ["C", 0.6667, 0.1667, 0.2216], ["C", 0.8333, 0.5, 0.2216], ["C", 0.0, 0.8333, 0.2216], ["C", 0.0, 0.3333, 0.2216], ["H", 0.1667, 0.6667, 0.2438], ["H", 0.3333, 0.0, 0.2438], ["H", 0.1667, 0.1667, 0.2438], ["H", 0.3333, 0.5, 0.2438], ["H", 0.5, 0.8333, 0.2438], ["H", 0.5, 0.3333, 0.2438], ["H", 0.6667, 0.6667, 0.2438], ["H", 0.8333, 0.0, 0.2438], ["H", 0.6667, 0.1667, 0.2438], ["H", 0.8333, 0.5, 0.2438], ["H", 0.0, 0.8333, 0.2438], ["H", 0.0, 0.3333, 0.2438], ["O", 0.2563, 0.0828, 0.8538], ["Nb", 0.9972, 0.628, 0.7406], ["O", 0.6879, 0.3582, 0.6017], ["O", 0.9648, 0.3077, 0.9218], ["O", 0.6689, 0.8128, 0.9669], ["O", 0.9854, 0.2217, 0.8033], ["O", 0.7121, 0.471, 0.8729], ["O", 0.3225, 0.6552, 0.6003], ["O", 0.9903, 0.0125, 0.9657], ["O", 0.309, 0.4531, 0.7047], ["O", 0.6086, 0.672, 0.8666], ["Nb", 0.8269, 0.3396, 0.938], ["O", 0.9217, 0.6563, 0.773], ["Si", 0.7429, 0.0583, 0.726], ["O", 0.1004, 0.1544, 0.9108], ["O", 0.2067, 0.7927, 0.8629], ["Nb", 0.9943, 0.1564, 0.9401], ["O", 0.7537, 0.0993, 0.8349], ["O", 0.3319, 0.2572, 0.7839], ["O", 0.9814, 0.0055, 0.6015], ["O", 0.1391, 0.3043, 0.9651], ["O", 0.0486, 0.2868, 0.6763], ["Si", 0.2078, 0.4254, 0.6782], ["O", 0.5867, 0.9309, 0.8737], ["O", 0.4664, 0.5345, 0.7505], ["O", 0.8878, 0.8826, 0.7708], ["O", 0.3019, 0.4102, 0.6529], ["Nb", 0.9398, 0.1079, 0.8369], ["O", 0.3616, 0.0532, 0.7586], ["O", 0.3422, 0.6903, 0.9676], ["Nb", 0.7214, 0.4547, 0.6857], ["O", 0.1216, 0.7849, 0.9655], ["O", 0.0104, 0.4745, 0.7571], ["O", 0.1903, 0.6852, 0.9241], ["O", 0.6894, 0.686, 0.9195], ["O", 0.1958, 0.3636, 0.6015], ["O", 0.1323, 0.0614, 0.7461], ["O", 0.4061, 0.9853, 0.918], ["O", 0.1845, 0.3262, 0.7526], ["O", 0.3339, 0.1259, 0.6034], ["Nb", 0.2656, 0.9219, 0.8379], ["O", 0.9862, 0.0324, 0.6951], ["O", 0.7644, 0.6974, 0.8216], ["O", 0.6276, 0.2719, 0.6845], ["O", 0.1851, 0.8454, 0.6003], ["Nb", 0.3483, 0.7655, 0.6645], ["O", 0.7868, 0.1119, 0.6939], ["O", 0.699, 0.8672, 0.6023], ["O", 0.504, 0.7777, 0.9171], ["O", 0.3914, 0.2791, 0.7299], ["Nb", 0.9318, 0.8029, 0.7998], ["Si", 0.826, 0.5035, 0.6153], ["O", 0.4885, 0.543, 0.815], ["Si", 0.922, 0.1171, 0.6777], ["Nb", 0.3855, 0.8197, 0.9359], ["O", 0.8434, 0.9545, 0.8679], ["Nb", 0.3576, 0.5207, 0.6207], ["O", 0.6678, 0.2142, 0.9183], ["O", 0.9867, 0.9796, 0.8213], ["O", 0.7546, 0.9119, 0.7285], ["O", 0.8388, 0.1871, 0.966], ["Si", 0.6721, 0.6733, 0.9534], ["O", 0.8723, 0.5011, 0.7114], ["O", 0.971, 0.5033, 0.6025], ["Nb", 0.4755, 0.1748, 0.9346], ["O", 0.4548, 0.6996, 0.6462], ["O", 0.5832, 0.5041, 0.7018], ["O", 0.5874, 0.0348, 0.7338], ["O", 0.8641, 0.0394, 0.6475], ["O", 0.4798, 0.9915, 0.6005], ["O", 0.462, 0.9728, 0.8293], ["O", 0.3558, 0.1651, 0.9654], ["O", 0.6693, 0.3193, 0.9661], ["O", 0.0147, 0.5027, 0.9677], ["Nb", 0.3611, 0.4501, 0.7842], ["O", 0.0964, 0.2314, 0.8586], ["O", 0.5017, 0.5098, 0.6012], ["O", 0.8068, 0.0008, 0.9216], ["O", 0.3302, 0.0163, 0.7016], ["O", 0.1245, 0.8406, 0.809], ["Si", 0.0586, 0.6394, 0.9453], ["O", 0.9065, 0.5444, 0.9281], ["Nb", 0.5985, 0.5046, 0.892], ["Si", 0.8438, 0.0134, 0.6148], ["O", 0.5521, 0.3767, 0.922], ["O", 0.9404, 0.7684, 0.722], ["O", 0.3295, 0.9181, 0.6456], ["O", 0.4913, 0.9915, 0.9652], ["O", 0.8384, 0.1512, 0.6011], ["Si", 0.3008, 0.165, 0.7546], ["O", 0.5956, 0.8203, 0.8246], ["O", 0.8742, 0.174, 0.7463], ["O", 0.8305, 0.6462, 0.6012], ["O", 0.8109, 0.6685, 0.967], ["O", 0.8081, 0.5097, 0.6482], ["Si", 0.3323, 0.976, 0.6144], ["O", 0.216, 0.4807, 0.7933], ["O", 0.1935, 0.5699, 0.6713], ["O", 0.4258, 0.8215, 0.6976], ["O", 0.1938, 0.7564, 0.7353], ["Nb", 0.9457, 0.9355, 0.7307], ["Si", 0.438, 0.4436, 0.7212], ["Nb", 0.2426, 0.2047, 0.8804], ["O", 0.334, 0.1591, 0.9085], ["Nb", 0.6992, 0.8706, 0.8945], ["O", 0.3995, 0.3881, 0.8768], ["Si", 0.6114, 0.6811, 0.8326], ["Nb", 0.03, 0.3163, 0.7688], ["O", 0.5269, 0.5304, 0.9657], ["Si", 0.5972, 0.9576, 0.8403], ["Nb", 0.3783, 0.9451, 0.7283]]}, "definitions": "The barrier for holes is the channel's valence edge less the insulator's, and that for electrons is the insulator's conduction edge less the channel's. By our own rule, the glass's valence edge passes over one filled level for every 20 anions, which in oxides usually puts it 0.2 to 0.7 eV under the highest, and with nitrogen can put it further. Its conduction edge passes over up to as many empty levels that are spread over fewer than ten atoms.", "run_times": ["r²SCAN and HSE06 on the channel's crystal (8 atoms): 8 s on 16 vCPUs (Intel Xeon).", "melt, quench and vibrations of the glass with PET-MAD, 6 runs (99 atoms): 994 to 1,351 s each on 4 vCPUs (Intel Xeon).", "r²SCAN relaxation of the glass in the DFT code, 6 runs (99 atoms): 236 to 1,451 s each on 16 vCPUs (AMD EPYC, Intel Xeon).", "levels of the glass in the DFT code, once with HSE06 and twice with dielectric-dependent PBE0, 6 runs (99 atoms): 234 to 504 s each on 16 vCPUs (AMD EPYC, Intel Xeon).", "melt and quench of the insulator on the channel with PET-MAD, 10 runs (279 atoms): 1,383 to 2,145 s each on 16 vCPUs (AMD EPYC).", "r²SCAN relaxation of the stack in the DFT code, 10 runs (375 atoms): 219 to 672 s each on 16 vCPUs (AMD EPYC, Intel Xeon)."]}